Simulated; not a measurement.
{"material": "amorphous SiO₂/largely crystalline HfO₂ with an oxide layer of 75% Tc and 25% Te", "family": "dipole layers between amorphous silica and largely crystalline hafnia", "design": {"dopant": "Te", "codopant": "Tc", "share": 75}, "added_cations_1e14_per_cm2": {"Tc": 5.44, "Te": 1.81}, "method": "Learned potentials made this structure. NEP89 quenched the two films, and PET-MAD relaxed them, and then, with every mass set to 25 u, melted the middle of the stack at 5000 K, held it at 3200 K for 4.5 ps, cooled it to 1400 K in 9 ps and then to 100 K, and relaxed it. r²SCAN at 500 eV (PAW, Γ point, dipole correction) then relaxed it for up to 12 steps, towards 0.12 eV/Å. Atoms tagged 0 stayed where the potentials put them, and those tagged 2 moved as one body. The undoped stacks' and crystalline oxides' values were calculated beforehand in the DFT code, with the same PAW files. A threshold shift is the vacuum step of a blank, which is the same stack with a layer of HfO₂, less this stack's. In trials with Tc alone, no chain of bonds joined the silica to the hafnia in 8 of 11 cells. The shift of such a cell is that of two separate faces with the oxide between them, and not of a bonded gate stack.", "check_against_measurements": "This method missed its check: for six elements, differences between mean shifts were 0.32 V off, where 0.25 was allowed and predicting no change gives 0.44. That supports a large change's direction, and not its size. The other quantities are unchecked. No measured shift was compared for Tc. No measured shift was compared for Te.", "limits": "There is no silicon channel, gate metal or fixed charge, and the layer was put at the interface by hand. The potentials have no explicit long-range electrostatics. PET-MAD's energies favour large dipoles more than r²SCAN's do, so it probably exaggerates differences between layers. The slab's free faces can set its gap. The melt's height is fixed by an assumed volume for each oxide, which the added thickness mostly repeats.", "note": "This is one small glass. Its step scatters from glass to glass by 0.6 to 1.2 V, depending on the layer, so only the mean of many is a prediction. A state's shares are as the DFT code divides it among the atoms, and another division would give other shares.", "zero_of_the_shifts": "The blank only adds HfO₂ to HfO₂, which should shift nothing, yet its vacuum step lies 0.26 ± 0.05 V from that of the stack with no layer, for an unknown cause. So the zero of these shifts is unsure by about that much, and those from the blank were mostly more negative than the measured ones.", "left_out_of_the_mean_because": "the gap was under 0.2 eV", "r2SCAN": {"vacuum_step_hafnia_less_silica_eV": -1.526, "slab_gap_eV": 0.015, "highest_filled_state_shares": {"Si": 0.0, "O": 0.34, "Hf": 0.04, "Tc": 0.62, "Te": 0.0}, "lowest_empty_state_shares": {"Si": 0.01, "O": 0.45, "Hf": 0.0, "Tc": 0.53, "Te": 0.01}, "threshold_shift_V": -0.168, "largest_force_left_eV_per_angstrom": 0.215, "dopants": {"Tc": {"effective_coordination_number": 4.05, "oxygen_bond_angstrom": 1.751, "share_of_its_oxygens_on_Si": 0.11, "share_of_its_oxygens_on_Hf": 0.33}, "Te": {"effective_coordination_number": 3.64, "oxygen_bond_angstrom": 1.967, "share_of_its_oxygens_on_Si": 0.12, "share_of_its_oxygens_on_Hf": 0.5}}, "Si_O_Si_bridges": 45, "oxygens_on_one_Si": 6, "O_O_bonds": 1}, "structure_from_the_learned_potentials": {"cell_angstrom": [10.5, 10.5, 32.0], "elements": "Si O O O O O Si O O O O O Si Si O Si O O O Si O O O Si O Si Si Si O O Si Si O Si Si Si O O O Si Si O Si O O Si O O O O O Si O Si O O O O Si O Si O Si O O O O O O O O O O O O O O O Hf Hf O O O O O Hf Hf Hf Hf O O O O O O O Hf O Hf Hf O Hf O Hf Hf O O O O O Hf O O O O O O Hf O O O Hf O O Hf Hf O Hf O O Hf O Hf Hf O Hf O O O O O O Hf Hf O O O Tc O Tc O Tc O O O O O O O O Te O Tc O O O O O Tc O O O Tc O Te O O", "tags": "110111110011111110000100100001110110001000001000001010101010001011100111111222121221212111212211212222212221112112122112121111122212212211122211111111111111111111111111111111111", "positions_angstrom": [[0.843, 10.265, 12.478], [6.035, 7.928, 14.794], [5.498, 1.942, 7.899], [6.71, 1.393, 11.577], [6.88, 4.02, 11.17], [3.715, 7.46, 10.327], [2.507, 6.69, 9.556], [3.143, 7.627, 13.625], [8.62, 5.064, 6.8], [3.021, 6.167, 8.106], [4.133, 1.376, 12.516], [8.501, 7.52, 11.204], [4.976, 8.41, 10.694], [7.317, 2.802, 12.199], [1.473, 5.777, 13.057], [9.17, 8.367, 12.387], [7.375, 5.28, 11.778], [2.45, 4.68, 5.897], [6.457, 4.384, 8.129], [3.416, 8.642, 6.361], [3.221, 0.674, 7.539], [8.337, 5.813, 9.277], [1.993, 8.897, 7.157], [6.089, 3.212, 7.077], [2.631, 5.209, 19.068], [8.752, 9.887, 7.422], [2.376, 6.126, 6.591], [6.188, 8.374, 7.912], [5.011, 3.895, 6.074], [3.615, 1.688, 9.989], [1.017, 5.062, 11.668], [5.7, 1.24, 12.908], [9.232, 0.253, 6.122], [8.566, 5.961, 10.834], [10.344, 2.368, 11.873], [0.744, 7.982, 7.683], [3.233, 3.182, 7.892], [9.786, 8.64, 7.594], [1.172, 7.594, 9.23], [7.53, 5.58, 7.916], [8.826, 3.444, 6.701], [0.48, 1.343, 7.74], [0.002, 1.269, 6.18], [3.533, 9.895, 5.33], [2.07, 5.465, 10.516], [3.462, 3.5, 6.293], [7.404, 2.807, 6.229], [4.726, 8.61, 7.294], [8.807, 0.345, 8.741], [3.287, 2.171, 5.386], [7.951, 8.892, 13.305], [3.953, 1.818, 8.441], [2.066, 0.017, 11.448], [2.821, 0.724, 5.933], [5.879, 3.218, 17.577], [9.991, 2.781, 5.773], [6.39, 2.595, 13.575], [9.069, 2.975, 8.243], [6.349, 8.804, 13.417], [6.768, 6.92, 7.494], [9.789, 1.638, 8.8], [0.836, 6.633, 6.753], [3.532, 0.635, 11.204], [7.237, 9.408, 7.248], [4.49, 9.93, 10.777], [10.244, 1.866, 10.331], [0.297, 1.213, 12.909], [3.229, 7.18, 5.68], [1.272, 0.677, 5.419], [10.025, 5.412, 11.2], [8.906, 2.887, 12.409], [6.093, 8.372, 9.527], [4.59, 6.565, 20.663], [9.09, 5.341, 23.07], [3.717, 0.231, 21.159], [10.113, 5.364, 26.621], [2.056, 5.369, 26.66], [7.624, 3.621, 24.852], [2.535, 1.976, 21.277], [0.908, 0.114, 26.24], [9.012, 1.947, 23.006], [10.15, 3.613, 24.663], [2.057, 8.863, 26.66], [6.308, 5.333, 22.983], [4.857, 5.375, 26.602], [7.72, 1.907, 21.349], [3.488, 8.868, 25.125], [10.473, 3.63, 22.532], [2.604, 5.342, 21.285], [3.789, 5.458, 22.964], [4.859, 1.875, 26.603], [9.004, 0.278, 21.089], [10.15, 7.115, 24.664], [4.899, 7.12, 24.643], [1.044, 1.864, 22.692], [3.728, 8.602, 16.278], [8.741, 5.371, 25.148], [10.144, 7.453, 13.299], [8.74, 1.871, 25.147], [0.908, 7.116, 26.242], [7.626, 7.123, 24.852], [6.149, 0.123, 26.235], [4.858, 8.873, 26.599], [5.3, 7.073, 22.559], [0.909, 3.615, 26.242], [2.37, 0.115, 24.842], [4.898, 3.618, 24.647], [3.738, 1.913, 23.003], [9.097, 3.594, 20.962], [1.112, 5.345, 22.799], [6.15, 3.622, 26.235], [9.622, 6.19, 20.751], [6.255, 8.932, 22.678], [7.298, 5.373, 26.665], [4.79, 0.094, 18.145], [2.372, 3.618, 24.845], [10.113, 8.872, 26.619], [7.69, 9.135, 21.123], [1.29, 9.35, 13.747], [2.06, 1.865, 26.66], [8.607, 3.945, 17.423], [6.15, 7.123, 26.232], [7.775, 1.886, 19.157], [0.818, 3.642, 17.616], [7.775, 5.194, 21.574], [6.094, 6.86, 19.313], [3.718, 8.735, 22.756], [3.489, 1.868, 25.128], [7.3, 1.874, 26.67], [7.622, 0.125, 24.853], [5.154, 3.603, 22.594], [7.298, 8.874, 26.666], [3.488, 5.37, 25.127], [10.377, 0.128, 22.517], [2.369, 7.118, 24.84], [8.74, 8.874, 25.146], [9.059, 8.753, 22.809], [1.327, 3.695, 20.941], [7.568, 5.392, 19.357], [4.897, 0.121, 24.646], [10.118, 1.865, 26.616], [10.148, 0.112, 24.661], [0.066, 7.093, 22.482], [5.18, 0.179, 22.546], [7.63, 1.468, 16.386], [1.328, 0.107, 20.906], [4.05, 0.95, 15.657], [1.447, 7.439, 13.934], [1.144, 8.222, 18.121], [3.687, 10.378, 16.898], [6.898, 8.569, 19.297], [9.989, 8.362, 18.303], [1.733, 7.195, 21.227], [6.497, 0.27, 20.972], [9.622, 8.634, 19.973], [2.133, 0.192, 17.448], [6.567, 3.624, 21.118], [5.664, 8.08, 12.138], [9.308, 6.72, 17.866], [1.087, 8.947, 22.682], [4.636, 7.042, 15.725], [6.291, 1.868, 22.875], [7.444, 2.602, 17.607], [10.104, 9.514, 11.739], [1.326, 7.093, 15.558], [3.828, 3.608, 21.107], [3.024, 8.661, 19.773], [5.484, 6.757, 17.355], [2.434, 3.738, 18.128], [7.03, 7.062, 21.285], [1.01, 3.481, 11.95], [9.414, 9.587, 17.321], [2.517, 9.154, 21.266], [3.372, 3.876, 16.74], [9.463, 5.099, 19.054], [2.817, 2.309, 19.049], [5.841, 10.316, 13.659]]}, "structure_after_r2SCAN": {"cell_angstrom": [10.5, 10.5, 32.0], "elements": "Si O O O O O Si O O O O O Si Si O Si O O O Si O O O Si O Si Si Si O O Si Si O Si Si Si O O O Si Si O Si O O Si O O O O O Si O Si O O O O Si O Si O Si O O O O O O O O O O O O O O O Hf Hf O O O O O Hf Hf Hf Hf O O O O O O O Hf O Hf Hf O Hf O Hf Hf O O O O O Hf O O O O O O Hf O O O Hf O O Hf Hf O Hf O O Hf O Hf Hf O Hf O O O O O O Hf Hf O O O Tc O Tc O Tc O O O O O O O O Te O Tc O O O O O Tc O O O Tc O Te O O", "tags": "110111110011111110000100100001110110001000001000001010101010001011100111111222121221212111212211212222212221112112122112121111122212212211122211111111111111111111111111111111111", "positions_angstrom": [[0.832, 10.309, 12.474], [5.928, 8.049, 14.737], [5.498, 1.942, 7.899], [6.672, 1.462, 11.499], [6.894, 4.086, 11.084], [3.707, 7.488, 10.309], [2.511, 6.695, 9.554], [3.199, 7.699, 13.749], [8.62, 5.064, 6.8], [3.021, 6.167, 8.106], [4.111, 1.423, 12.48], [8.522, 7.549, 11.221], [4.961, 8.447, 10.671], [7.312, 2.857, 12.108], [1.511, 5.877, 13.035], [9.168, 8.396, 12.42], [7.393, 5.309, 11.744], [2.45, 4.68, 5.897], [6.457, 4.384, 8.129], [3.416, 8.642, 6.361], [3.221, 0.674, 7.539], [8.35, 5.833, 9.268], [1.993, 8.897, 7.157], [6.089, 3.212, 7.077], [2.722, 6.05, 18.876], [8.752, 9.887, 7.422], [2.376, 6.126, 6.591], [6.188, 8.374, 7.912], [5.011, 3.895, 6.074], [3.595, 1.723, 9.98], [1.04, 5.106, 11.681], [5.684, 1.335, 12.86], [9.232, 0.253, 6.122], [8.594, 6.002, 10.821], [10.351, 2.406, 11.858], [0.744, 7.982, 7.683], [3.233, 3.182, 7.892], [9.786, 8.64, 7.594], [1.173, 7.596, 9.228], [7.53, 5.58, 7.916], [8.826, 3.444, 6.701], [0.48, 1.343, 7.74], [0.002, 1.269, 6.18], [3.533, 9.895, 5.33], [2.082, 5.47, 10.508], [3.462, 3.5, 6.293], [7.404, 2.807, 6.229], [4.726, 8.61, 7.294], [8.807, 0.345, 8.741], [3.287, 2.171, 5.386], [7.934, 8.938, 13.302], [3.953, 1.818, 8.441], [2.035, 0.069, 11.426], [2.821, 0.724, 5.933], [5.94, 4.444, 17.699], [9.991, 2.781, 5.773], [6.388, 2.7, 13.475], [9.069, 2.975, 8.243], [6.329, 8.882, 13.377], [6.768, 6.92, 7.494], [9.789, 1.638, 8.8], [0.836, 6.633, 6.753], [3.507, 0.664, 11.184], [7.237, 9.408, 7.248], [4.456, 9.961, 10.737], [10.274, 1.88, 10.321], [0.282, 1.254, 12.91], [3.229, 7.18, 5.68], [1.272, 0.677, 5.419], [10.05, 5.461, 11.199], [8.896, 2.926, 12.334], [6.093, 8.398, 9.52], [4.677, 7.529, 20.575], [9.227, 6.314, 22.937], [3.849, 1.219, 20.993], [10.253, 6.352, 26.489], [2.196, 6.358, 26.528], [7.764, 4.61, 24.72], [2.649, 2.948, 21.169], [1.048, 1.102, 26.109], [9.133, 2.99, 22.852], [10.29, 4.601, 24.531], [2.197, 9.851, 26.528], [6.424, 6.33, 22.881], [4.997, 6.364, 26.47], [7.833, 2.89, 21.219], [3.628, 9.856, 24.994], [10.603, 4.615, 22.397], [2.733, 6.334, 21.138], [3.905, 6.439, 22.838], [4.999, 2.863, 26.472], [9.124, 1.263, 20.98], [10.29, 8.104, 24.532], [5.038, 8.108, 24.511], [1.166, 2.844, 22.585], [3.753, 9.461, 15.931], [8.881, 6.359, 25.016], [10.119, 7.51, 13.381], [8.88, 2.86, 25.016], [1.048, 8.104, 26.11], [7.766, 8.111, 24.72], [6.289, 1.112, 26.103], [4.997, 9.861, 26.468], [5.413, 8.08, 22.445], [1.049, 4.603, 26.11], [2.51, 1.104, 24.71], [5.038, 4.607, 24.515], [3.87, 2.89, 22.874], [9.241, 4.657, 20.766], [1.25, 6.329, 22.659], [6.29, 4.61, 26.103], [9.718, 7.266, 20.619], [6.408, 9.934, 22.554], [7.437, 6.361, 26.533], [4.835, 0.868, 17.88], [2.512, 4.607, 24.713], [10.253, 9.86, 26.488], [7.807, 10.123, 20.965], [1.321, 9.402, 13.728], [2.199, 2.853, 26.528], [8.698, 4.926, 17.308], [6.29, 8.111, 26.1], [7.866, 2.877, 19.034], [0.86, 4.396, 17.597], [7.88, 6.217, 21.482], [6.172, 7.827, 19.208], [3.87, 9.726, 22.634], [3.629, 2.856, 24.996], [7.44, 2.863, 26.538], [7.762, 1.113, 24.722], [5.275, 4.594, 22.46], [7.437, 9.863, 26.534], [3.628, 6.359, 24.996], [10.534, 1.08, 22.375], [2.509, 8.107, 24.709], [8.88, 9.862, 25.014], [9.216, 9.717, 22.634], [1.444, 4.667, 20.813], [7.718, 6.412, 19.245], [5.037, 1.11, 24.515], [10.257, 2.853, 26.484], [10.288, 1.1, 24.529], [0.239, 8.103, 22.358], [5.3, 1.153, 22.405], [7.444, 2.632, 16.272], [1.434, 1.098, 20.773], [4.565, 1.672, 15.289], [1.449, 7.503, 13.976], [1.101, 9.568, 17.635], [3.88, 11.236, 16.507], [6.967, 9.54, 19.18], [9.967, 9.42, 17.978], [1.814, 8.16, 21.023], [6.616, 1.263, 20.835], [9.69, 9.712, 19.656], [2.351, 1.356, 16.828], [6.706, 4.632, 21.009], [5.659, 8.143, 12.102], [9.507, 7.698, 17.7], [1.257, 9.925, 22.583], [4.403, 7.666, 15.778], [6.414, 2.851, 22.738], [7.454, 3.705, 17.557], [10.097, 9.542, 11.757], [1.375, 7.178, 15.607], [3.948, 4.586, 20.978], [3.152, 9.586, 19.585], [5.379, 7.736, 17.372], [2.491, 4.534, 18.014], [7.124, 8.057, 21.179], [1.011, 3.524, 11.973], [9.097, 10.455, 16.99], [2.675, 10.154, 21.065], [3.368, 4.588, 16.58], [9.609, 6.114, 19.023], [2.931, 3.147, 18.976], [5.861, 10.409, 13.589]]}, "run_times": ["melt and quench of 2 cells with the learned potential PET-MAD, 64 runs (177 atoms): 2,347 to 5,969 s each on 4 vCPUs (AMD EPYC, Intel Xeon).", "r²SCAN relaxation, 125 runs (177 atoms): 145 to 1,381 s each on 16 vCPUs (AMD EPYC, Intel Xeon).", "HSE06 single point, 3 runs (177 atoms): 746 to 1,164 s each on 16 vCPUs (AMD EPYC)."]}